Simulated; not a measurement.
{"formula": "KPrF4", "space_group": "Pnma", "property": "infrared spectrum", "method": {"name": "r²SCAN, from the harmonic vibrations at Γ and the Born charges", "program": "our DFT code", "known_error": "In our tests of r²SCAN on 200 measured infrared and Raman lines of 41 crystals, half of the frequencies were within 1.6% and nine in ten within 7%, soft ones worst, but no intensity was compared with a measurement; none of those tests used our PAW files with 4f in the core."}, "notes": ["By symmetry, the optical modes are 12Ag + 6B1g + 12B2g + 6B3g, seen in Raman spectra alone; 11B1u + 5B2u + 11B3u, seen in infrared spectra alone; and 6Au, seen in neither.", "Only a few kinds of bond are examined in naming a mode's motion, so it may also stretch others.", "The lines are at their harmonic, transverse frequencies. Stability away from Γ wasn't calculated. Intensities are areas, averaged over directions and for a mole of the formula as it's written. A relative one has the largest as 100, and is null where symmetry forbids the line. Brackets give the direction of the field that is absorbed. Only the main shares of the kinetic energy are given.", "The remaining notes are on the crystal's structure and ground state.", "Pr is calculated as trivalent, with its 4f electrons held in the core, so their moment and levels are left out. Its PAW file is pslibrary's, regenerated with an added f projector that was set by agreement with VASP.", "Pr's filled 4f level can really lie above the anions' bands, and narrow the gap greatly.", "The gap in r²SCAN is usually too narrow, unless a real 4f level lies inside it."], "caution": "Some of these results are doubtful; see the notes after them.", "structure": {"cell": {"a": 6.257, "b": 3.78, "c": 15.594}, "sites": [["K", "4c", 0.2213, 0.25, 0.203], ["Pr", "4c", 0.2517, 0.25, 0.9386], ["F", "4c", 0.0053, 0.25, 0.0593], ["F", "4c", 0.0886, 0.25, 0.8045], ["F", "4c", 0.1014, 0.25, 0.3646], ["F", "4c", 0.1373, 0.25, 0.5365]], "relaxed_in": "r²SCAN", "starting_structure": "a measured one from the Crystallography Open Database"}, "values": {"infrared_active_lines": 27, "strongest_line_cm-1": 214, "its_intensity_km_per_mol": 295, "total_intensity_km_per_mol": 1377, "highest_polar_longitudinal_frequency_cm-1": 428, "lines": [{"frequency_cm-1": 38, "symmetry": "Au", "relative_intensity": null, "raman_active": false, "kinetic_energy": "Pr 70%, F 30%"}, {"frequency_cm-1": 42, "symmetry": "B1u (∥ c)", "relative_intensity": 0, "raman_active": false, "kinetic_energy": "Pr 69%, F 27%"}, {"frequency_cm-1": 64, "symmetry": "B1g", "relative_intensity": null, "raman_active": true, "kinetic_energy": "K 69%, Pr 15%, F 15%"}, {"frequency_cm-1": 67, "symmetry": "B3u (∥ a)", "relative_intensity": 0, "raman_active": false, "kinetic_energy": "Pr 66%, F 32%"}, {"frequency_cm-1": 82, "symmetry": "Ag", "relative_intensity": null, "raman_active": true, "kinetic_energy": "K 46%, F 34%, Pr 20%"}, {"frequency_cm-1": 83, "symmetry": "B2u (∥ b)", "relative_intensity": 3, "raman_active": false, "kinetic_energy": "K 75%, Pr 15%"}, {"frequency_cm-1": 85, "symmetry": "B3g", "relative_intensity": null, "raman_active": true, "kinetic_energy": "K 98%"}, {"frequency_cm-1": 86, "symmetry": "Au", "relative_intensity": null, "raman_active": false, "kinetic_energy": "K 100%"}, {"frequency_cm-1": 100, "symmetry": "B2g", "relative_intensity": null, "raman_active": true, "kinetic_energy": "Pr 50%, F 29%, K 22%"}, {"frequency_cm-1": 103, "symmetry": "B3g", "relative_intensity": null, "raman_active": true, "kinetic_energy": "Pr 85%"}, {"frequency_cm-1": 110, "symmetry": "B1g", "relative_intensity": null, "raman_active": true, "kinetic_energy": "Pr 71%, K 22%"}, {"frequency_cm-1": 112, "symmetry": "B3u (∥ a)", "relative_intensity": 0, "raman_active": false, "kinetic_energy": "F 46%, K 40%"}, {"frequency_cm-1": 114, "symmetry": "Ag", "relative_intensity": null, "raman_active": true, "kinetic_energy": "Pr 57%, K 26%, F 17%"}, {"frequency_cm-1": 140, "symmetry": "B2g", "relative_intensity": null, "raman_active": true, "kinetic_energy": "Pr 45%, F 32%, K 23%"}, {"frequency_cm-1": 146, "symmetry": "B1u (∥ c)", "relative_intensity": 9, "raman_active": false, "kinetic_energy": "F 66%, K 32%"}, {"frequency_cm-1": 151, "symmetry": "B3u (∥ a)", "relative_intensity": 3, "raman_active": false, "kinetic_energy": "K 83%"}, {"frequency_cm-1": 155, "symmetry": "Ag", "relative_intensity": null, "raman_active": true, "kinetic_energy": "K 65%, F 20%, Pr 15%"}, {"frequency_cm-1": 174, "symmetry": "Ag", "relative_intensity": null, "raman_active": true, "kinetic_energy": "F 49%, K 41%"}, {"frequency_cm-1": 174, "symmetry": "B2g", "relative_intensity": null, "raman_active": true, "kinetic_energy": "K 50%, Pr 28%, F 21%"}, {"frequency_cm-1": 177, "symmetry": "B3u (∥ a)", "relative_intensity": 10, "raman_active": false, "kinetic_energy": "F 58%, K 41%"}, {"frequency_cm-1": 180, "symmetry": "B1u (∥ c)", "relative_intensity": 4, "raman_active": false, "kinetic_energy": "K 56%, F 41%"}, {"frequency_cm-1": 183, "symmetry": "B2g", "relative_intensity": null, "raman_active": true, "kinetic_energy": "K 48%, F 40%"}, {"frequency_cm-1": 190, "symmetry": "Ag", "relative_intensity": null, "raman_active": true, "kinetic_energy": "Pr 49%, F 42%"}, {"frequency_cm-1": 194, "symmetry": "B1u (∥ c)", "relative_intensity": 8, "raman_active": false, "kinetic_energy": "K 84%"}, {"frequency_cm-1": 195, "symmetry": "Au", "relative_intensity": null, "raman_active": false, "kinetic_energy": "F 98%"}, {"frequency_cm-1": 198, "symmetry": "B3g", "relative_intensity": null, "raman_active": true, "kinetic_energy": "F 93%"}, {"frequency_cm-1": 202, "symmetry": "B2u (∥ b)", "relative_intensity": 28, "raman_active": false, "kinetic_energy": "F 89%"}, {"frequency_cm-1": 202, "symmetry": "B1g", "relative_intensity": null, "raman_active": true, "kinetic_energy": "F 85%"}, {"frequency_cm-1": 214, "symmetry": "B2u (∥ b)", "relative_intensity": 100, "raman_active": false, "kinetic_energy": "F 79%, Pr 21%", "motion": "stretches Pr–F"}, {"frequency_cm-1": 214, "symmetry": "Au", "relative_intensity": null, "raman_active": false, "kinetic_energy": "F 79%, Pr 21%", "motion": "stretches Pr–F"}, {"frequency_cm-1": 216, "symmetry": "B3u (∥ a)", "relative_intensity": 0, "raman_active": false, "kinetic_energy": "F 82%"}, {"frequency_cm-1": 217, "symmetry": "B2g", "relative_intensity": null, "raman_active": true, "kinetic_energy": "K 41%, Pr 30%, F 29%"}, {"frequency_cm-1": 221, "symmetry": "B1u (∥ c)", "relative_intensity": 17, "raman_active": false, "kinetic_energy": "F 87%"}, {"frequency_cm-1": 228, "symmetry": "B2g", "relative_intensity": null, "raman_active": true, "kinetic_energy": "F 93%", "motion": "stretches Pr–F"}, {"frequency_cm-1": 231, "symmetry": "Ag", "relative_intensity": null, "raman_active": true, "kinetic_energy": "F 85%", "motion": "stretches Pr–F"}, {"frequency_cm-1": 239, "symmetry": "B1u (∥ c)", "relative_intensity": 5, "raman_active": false, "kinetic_energy": "F 76%, Pr 22%", "motion": "stretches Pr–F"}, {"frequency_cm-1": 240, "symmetry": "B3u (∥ a)", "relative_intensity": 99, "raman_active": false, "kinetic_energy": "F 77%, Pr 21%", "motion": "stretches Pr–F"}, {"frequency_cm-1": 242, "symmetry": "B2u (∥ b)", "relative_intensity": 6, "raman_active": false, "kinetic_energy": "F 98%", "motion": "stretches Pr–F"}, {"frequency_cm-1": 243, "symmetry": "Au", "relative_intensity": null, "raman_active": false, "kinetic_energy": "F 98%", "motion": "stretches Pr–F"}, {"frequency_cm-1": 243, "symmetry": "Ag", "relative_intensity": null, "raman_active": true, "kinetic_energy": "F 84%, Pr 15%"}, {"frequency_cm-1": 255, "symmetry": "B2g", "relative_intensity": null, "raman_active": true, "kinetic_energy": "F 87%"}, {"frequency_cm-1": 258, "symmetry": "B3g", "relative_intensity": null, "raman_active": true, "kinetic_energy": "F 100%", "motion": "stretches Pr–F"}, {"frequency_cm-1": 259, "symmetry": "B1g", "relative_intensity": null, "raman_active": true, "kinetic_energy": "F 99%", "motion": "stretches Pr–F"}, {"frequency_cm-1": 272, "symmetry": "Ag", "relative_intensity": null, "raman_active": true, "kinetic_energy": "F 88%", "motion": "stretches Pr–F"}, {"frequency_cm-1": 283, "symmetry": "B3u (∥ a)", "relative_intensity": 0, "raman_active": false, "kinetic_energy": "F 99%", "motion": "stretches Pr–F"}, {"frequency_cm-1": 284, "symmetry": "B2g", "relative_intensity": null, "raman_active": true, "kinetic_energy": "F 92%"}, {"frequency_cm-1": 290, "symmetry": "B1u (∥ c)", "relative_intensity": 35, "raman_active": false, "kinetic_energy": "F 92%", "motion": "stretches Pr–F"}, {"frequency_cm-1": 294, "symmetry": "Au", "relative_intensity": null, "raman_active": false, "kinetic_energy": "F 95%", "motion": "stretches Pr–F"}, {"frequency_cm-1": 295, "symmetry": "B2u (∥ b)", "relative_intensity": 33, "raman_active": false, "kinetic_energy": "F 95%", "motion": "stretches Pr–F"}, {"frequency_cm-1": 298, "symmetry": "B3u (∥ a)", "relative_intensity": 1, "raman_active": false, "kinetic_energy": "F 98%"}, {"frequency_cm-1": 299, "symmetry": "B3g", "relative_intensity": null, "raman_active": true, "kinetic_energy": "F 94%", "motion": "stretches Pr–F"}, {"frequency_cm-1": 299, "symmetry": "B1g", "relative_intensity": null, "raman_active": true, "kinetic_energy": "F 94%", "motion": "stretches Pr–F"}, {"frequency_cm-1": 301, "symmetry": "B1u (∥ c)", "relative_intensity": 28, "raman_active": false, "kinetic_energy": "F 96%", "motion": "stretches Pr–F"}, {"frequency_cm-1": 305, "symmetry": "Ag", "relative_intensity": null, "raman_active": true, "kinetic_energy": "F 99%", "motion": "stretches Pr–F"}, {"frequency_cm-1": 308, "symmetry": "B2g", "relative_intensity": null, "raman_active": true, "kinetic_energy": "F 99%", "motion": "stretches Pr–F"}, {"frequency_cm-1": 312, "symmetry": "B1u (∥ c)", "relative_intensity": 30, "raman_active": false, "kinetic_energy": "F 82%, Pr 17%"}, {"frequency_cm-1": 312, "symmetry": "B3u (∥ a)", "relative_intensity": 38, "raman_active": false, "kinetic_energy": "F 96%", "motion": "stretches Pr–F"}, {"frequency_cm-1": 321, "symmetry": "B1g", "relative_intensity": null, "raman_active": true, "kinetic_energy": "F 99%", "motion": "stretches Pr–F"}, {"frequency_cm-1": 321, "symmetry": "B3g", "relative_intensity": null, "raman_active": true, "kinetic_energy": "F 99%", "motion": "stretches Pr–F"}, {"frequency_cm-1": 323, "symmetry": "Ag", "relative_intensity": null, "raman_active": true, "kinetic_energy": "F 95%", "motion": "stretches Pr–F"}, {"frequency_cm-1": 329, "symmetry": "B1u (∥ c)", "relative_intensity": 7, "raman_active": false, "kinetic_energy": "F 95%", "motion": "stretches Pr–F"}, {"frequency_cm-1": 336, "symmetry": "B2g", "relative_intensity": null, "raman_active": true, "kinetic_energy": "F 98%", "motion": "stretches Pr–F"}, {"frequency_cm-1": 343, "symmetry": "Ag", "relative_intensity": null, "raman_active": true, "kinetic_energy": "F 97%", "motion": "stretches Pr–F"}, {"frequency_cm-1": 347, "symmetry": "B2g", "relative_intensity": null, "raman_active": true, "kinetic_energy": "F 95%", "motion": "stretches Pr–F"}, {"frequency_cm-1": 399, "symmetry": "Ag", "relative_intensity": null, "raman_active": true, "kinetic_energy": "F 90%", "motion": "stretches Pr–F"}, {"frequency_cm-1": 412, "symmetry": "B3u (∥ a)", "relative_intensity": 0, "raman_active": false, "kinetic_energy": "F 91%", "motion": "stretches Pr–F"}, {"frequency_cm-1": 414, "symmetry": "B2g", "relative_intensity": null, "raman_active": true, "kinetic_energy": "F 85%", "motion": "stretches Pr–F"}, {"frequency_cm-1": 418, "symmetry": "B1u (∥ c)", "relative_intensity": 0, "raman_active": false, "kinetic_energy": "F 99%", "motion": "stretches Pr–F"}, {"frequency_cm-1": 420, "symmetry": "B3u (∥ a)", "relative_intensity": 0, "raman_active": false, "kinetic_energy": "F 82%, Pr 17%", "motion": "stretches Pr–F"}]}, "ground_state": {"method": "r²SCAN", "program": "our DFT code", "energy_above_hull_meV_per_atom": 0, "magnetic_order_without_4f_moments": "none"}, "notes_on_the_results": {"notes": ["The second strongest line, at 240 cm⁻¹, is 99% as strong as the strongest, so a small error could make them change places.", "The Born charges, as means over directions and each element's atoms, are 1.21 for K, 3.69 for Pr and −1.22 for F. A line's dipole needn't follow from the mean Born charges, since their principal values run from −1.66 to −0.83 for F.", "The remaining notes are on the crystal's structure and ground state.", "Learned potentials relaxed some other structures of this formula and put them higher, and DFT didn't calculate them, so one may still be lower."]}, "run_times": {"this_property": ["Our DFT code, r²SCAN DFPT Γ-point phonons, permittivity and Born charges with their ground state (24 atoms, 24 k-points): 6.4 min on 16 vCPUs (Intel Xeon)."]}}